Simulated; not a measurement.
{"formula": "CaMgNp2O8", "space_group": "Cmmm", "property": "electric field gradients and quadrupole couplings", "method": {"name": "r²SCAN+U (U = 1 eV on Np)", "program": "dft", "known_error": "In our tests on 74 crystals, none a known magnet or with a U, 83 quadrupole couplings lay typically 10% from the measured ones, but small ones can be far off, and in four salts with nearly degenerate d orbitals Fe's Mössbauer splittings were mostly 1.6 to 3 times too large."}, "notes": ["The gradients are for atoms at rest. Vzz is the tensor's principal value of largest size. A coupling is the size of eQVzz/h, for the isotope's tabulated quadrupole moment Q (Stone, IAEA, INDC(NDS)-0833, 2021). A site's number counts its element's sites in the structure's order.", "Spin–orbit coupling is left out, which can move the gradients at and beside Np. In our tests it moved some heavy elements' by next to nothing, and Bi's in Bi₂Se₃ by over half.", "The gradients are those of the magnetic state, whose order, uneven filling of the orbitals or slight distortion can give a site a gradient or an asymmetry that the structure's symmetry forbids. Where it makes a site's atoms differ, the largest is given. An NQR line leaves out the hyperfine field of that order, which would split it.", "The remaining notes are on the crystal's structure and ground state.", "The ground state's moments on neptunium are the spins alone, without the orbital moments that spin–orbit coupling brings. The real moments on neptunium, and their order, may be quite different, or they may vanish.", "With spin–orbit coupling a gap in r²SCAN+U is usually too narrow, so it needn't be nearer the real one than the gap without.", "r²SCAN+U can choose the wrong magnetic order, or give one to a crystal that really has none."], "caution": "Some of these results are doubtful; see the notes after them.", "values": {"sites": {"Ca": {"Vzz_1e21_V_per_m2": 3.32, "asymmetry": 0.41, "isotope": "43Ca", "quadrupole_coupling_size_MHz": 3.28, "highest_NQR_line_MHz": 0.69}, "Mg": {"Vzz_1e21_V_per_m2": -0.27, "asymmetry": 0.87, "Vzz_axis": "along c", "isotope": "25Mg", "quadrupole_coupling_size_MHz": 1.29, "highest_NQR_line_MHz": 0.35}, "Np": {"Vzz_1e21_V_per_m2": null}, "O1": {"Vzz_1e21_V_per_m2": -3.64, "asymmetry": 0.8, "isotope": "17O", "quadrupole_coupling_size_MHz": 2.25, "highest_NQR_line_MHz": 0.615}, "O2": {"Vzz_1e21_V_per_m2": -5.66, "asymmetry": 0.02, "isotope": "17O", "quadrupole_coupling_size_MHz": 3.51, "highest_NQR_line_MHz": 1.05}, "O3": {"Vzz_1e21_V_per_m2": 4.19, "asymmetry": 0.09, "isotope": "17O", "quadrupole_coupling_size_MHz": 2.59, "highest_NQR_line_MHz": 0.776}}}, "structure": {"cell": {"a": 6.631, "b": 6.987, "c": 6.951}, "sites": [["Ca", "2a", 0, 0, 0], ["Mg", "2d", 0, 0, 0.5], ["Np", "4l", 0, 0.5, 0.2551], ["O", "4i", 0, 0.3221, 0], ["O", "4j", 0, 0.3103, 0.5], ["O", "8o", 0.2109, 0, 0.2672]], "relaxed_in": "r²SCAN+U (U = 1 eV on Np)", "starting_structure": "a calculated one from the Alexandria database"}, "ground_state": {"method": "r²SCAN+U", "program": "dft", "energy_above_hull_meV_per_atom": 27, "magnetic_order": "antiferromagnetic"}, "notes_on_the_results": {"notes": ["In 10²¹ V/m², Vzz comes out as −83.7 (asymmetry 0.37) at Np. That isn't given as a value, since the f shell may be partly filled, and this calculation can't be relied on for which of its orbitals are filled.", "Where the asymmetry is near 1, Vzz's sign and axis say little.", "The remaining notes are on the crystal's structure and ground state.", "The electrons with a U may settle in several states, and this is the lowest that a search found in this cell."]}, "run_times": {"this_property": ["r²SCAN+U single point with electric field gradients (24 atoms, 128 k-points, spin-polarised): 52 s on 16 vCPUs (Intel Xeon)."]}}